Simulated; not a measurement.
{"formula": "BaAlSbSe4", "space_group": "P2_1/m", "property": "phonon spectrum", "method": {"name": "harmonic phonons by finite displacements in r²SCAN+rVV10", "program": "Our DFT code for the forces and phonopy 4.13 for the interpolation, with our own scripts for the force constants and sums", "known_error": "In our tests of r²SCAN, 11 of 136 crystals with a measured structure had an imaginary mode, and in 7 crystals whose lowest mode was at 20i to 73i cm⁻¹, VASP's lay within 9 cm⁻¹ of it."}, "notes": ["The force constants are from frozen waves at 8 distinct wavevectors, on a superlattice that is at least 13 Å across.", "The LO–TO splitting is from Born charges and ε∞ found by perturbation theory in our DFT code with r²SCAN.", "The optical frequencies at Γ are without the shift of the longitudinal modes.", "The zone's boundary is listed only where a wave doubles the cell.", "The dispersion's lines are in the reciprocal axes of the conventional cell, and run from Γ up to the wave that doubles the primitive cell. A point with * is interpolated, which is least sure for the lowest branches, and can make a real mode imaginary. At ζ = 0 the longitudinal modes have their shift for that direction.", "A negative frequency is an imaginary one.", "Wavevectors q are in the reciprocal axes of the conventional cell.", "The values leave out spin–orbit coupling.", "The remaining notes are on the crystal's structure and ground state.", "The gap in r²SCAN+rVV10 is typically 20 to 30% too narrow, by our tests."], "caution": "Some of these results are doubtful; see the notes after them.", "values": {"has_imaginary_modes": true, "most_imaginary_frequency_cm-1": -26, "most_imaginary_at": "q = (1/2, 0, 1/2)", "highest_frequency_cm-1": 423, "optical_frequencies_at_gamma_cm-1": [20, 29, 36, 46, 51, 51, 60, 60, 61, 63, 66, 73, 78, 80, 80, 85, 90, 92, 101, 115, 115, 117, 126, 132, 137, 173, 181, 184, 187, 206, 207, 219, 231, 332, 334, 371, 372, 408, 408], "highest_longitudinal_frequency_at_gamma_cm-1": 423, "frequencies_at_zone_boundary_cm-1": {"q = (1/2, 0, 1/2)": [-26, 15, 20, 22, 34, 37, 41, 50, 51, 55, 58, 65, 68, 70, 72, 76, 81, 84, 85, 88, 98, 99, 114, 116, 118, 127, 130, 138, 175, 180, 191, 200, 202, 208, 223, 227, 332, 335, 372, 374, 405, 419], "q = (1/2, 0, 0)": [17, 17, 19, 29, 38, 44, 45, 46, 54, 57, 57, 60, 65, 69, 71, 73, 78, 81, 83, 86, 99, 107, 114, 115, 118, 127, 131, 133, 174, 182, 192, 201, 203, 209, 227, 228, 332, 334, 374, 377, 405, 414], "q = (0, 0, 1/2)": [22, 27, 30, 30, 35, 40, 40, 46, 53, 56, 59, 62, 62, 68, 73, 76, 81, 86, 86, 93, 96, 110, 115, 118, 118, 129, 131, 134, 174, 180, 184, 186, 208, 208, 219, 236, 332, 334, 372, 372, 412, 416], "q = (1/2, 1/2, 1/2)": [28, 28, 41, 41, 44, 44, 47, 47, 56, 56, 57, 57, 69, 69, 80, 80, 85, 85, 94, 94, 99, 99, 111, 111, 127, 127, 133, 133, 187, 187, 194, 194, 205, 205, 214, 214, 340, 340, 366, 366, 408, 408], "q = (1/2, 1/2, 0)": [28, 28, 39, 39, 46, 46, 51, 51, 54, 54, 66, 66, 69, 69, 76, 76, 78, 78, 97, 97, 100, 100, 111, 111, 129, 129, 130, 130, 187, 187, 196, 196, 204, 204, 216, 216, 340, 340, 366, 366, 407, 407], "q = (0, 1/2, 0)": [31, 31, 36, 36, 45, 45, 51, 51, 56, 56, 61, 61, 67, 67, 76, 76, 86, 86, 93, 93, 104, 104, 108, 108, 129, 129, 134, 134, 186, 186, 197, 197, 201, 201, 215, 215, 343, 343, 366, 366, 406, 406], "q = (0, 1/2, 1/2)": [33, 33, 37, 37, 45, 45, 53, 53, 57, 57, 61, 61, 71, 71, 76, 76, 85, 85, 92, 92, 102, 102, 110, 110, 130, 130, 132, 132, 186, 186, 193, 193, 202, 202, 217, 217, 342, 342, 364, 364, 410, 410]}, "dispersion_cm-1": {"(ζ, 0, 0)": {"ζ = 0": [0, 0, 0, 20, 29, 36, 46, 51, 54, 60, 60, 61, 66, 69, 73, 77, 80, 80, 85, 90, 97, 104, 115, 115, 117, 126, 133, 137, 173, 181, 187, 202, 206, 208, 219, 235, 332, 334, 372, 381, 408, 409], "ζ = 1/4*": [13, 19, 19, 29, 31, 37, 40, 48, 51, 58, 62, 63, 66, 69, 71, 74, 77, 82, 82, 85, 100, 108, 114, 115, 118, 126, 131, 135, 174, 181, 189, 201, 205, 208, 222, 233, 332, 334, 373, 379, 406, 412], "ζ = 1/2": [17, 17, 19, 29, 38, 44, 45, 46, 54, 57, 57, 60, 65, 69, 71, 73, 78, 81, 83, 86, 99, 107, 114, 115, 118, 127, 131, 133, 174, 182, 192, 201, 203, 209, 227, 228, 332, 334, 374, 377, 405, 414]}, "(0, ζ, 0)": {"ζ = 0": [0, 0, 0, 29, 34, 46, 48, 51, 51, 60, 60, 61, 63, 66, 73, 77, 80, 85, 86, 90, 92, 101, 115, 117, 117, 126, 132, 137, 181, 184, 187, 198, 206, 207, 219, 231, 332, 352, 371, 372, 408, 408], "ζ = 1/4*": [12, 19, 32, 37, 40, 46, 51, 52, 58, 60, 61, 61, 64, 69, 73, 75, 78, 87, 87, 92, 98, 100, 110, 115, 125, 128, 132, 136, 182, 187, 188, 198, 204, 205, 216, 225, 336, 350, 369, 369, 407, 407], "ζ = 1/2": [31, 31, 36, 36, 45, 45, 51, 51, 56, 56, 61, 61, 67, 67, 76, 76, 86, 86, 93, 93, 104, 104, 108, 108, 129, 129, 134, 134, 186, 186, 197, 197, 201, 201, 215, 215, 343, 343, 366, 366, 406, 406]}, "(0, 0, ζ)": {"ζ = 0": [0, 0, 0, 20, 29, 36, 46, 51, 54, 60, 60, 61, 66, 68, 73, 77, 80, 80, 85, 90, 97, 111, 115, 115, 117, 129, 137, 142, 173, 181, 186, 187, 206, 209, 219, 236, 332, 334, 372, 373, 408, 419], "ζ = 1/4*": [14, 19, 22, 30, 31, 35, 42, 46, 53, 59, 59, 62, 65, 69, 74, 76, 81, 82, 85, 91, 96, 111, 115, 115, 118, 129, 135, 137, 174, 181, 185, 187, 207, 209, 219, 236, 332, 334, 372, 372, 410, 418], "ζ = 1/2": [22, 27, 30, 30, 35, 40, 40, 46, 53, 56, 59, 62, 62, 68, 73, 76, 81, 86, 86, 93, 96, 110, 115, 118, 118, 129, 131, 134, 174, 180, 184, 186, 208, 208, 219, 236, 332, 334, 372, 372, 412, 416]}}, "density_of_states": {"bin_width_cm-1": 25, "percent_of_modes": [3, 15, 18, 14, 9, 8, 0, 9, 9, 1, 0, 0, 0, 5, 4, 0, 5], "percent_imaginary": 0.3}, "mean_frequency_cm-1": null, "zero_point_energy_meV_per_atom": null, "vibrational_entropy_J_per_K_mol_atoms": null, "isochoric_heat_capacity_J_per_K_mol_atoms": null}, "structure": {"cell": {"a": 6.929, "b": 7.043, "c": 8.891, "beta": 107.9}, "sites": [["Ba", "2e", 0.2433, 0.25, 0.4501], ["Al", "2e", 0.7471, 0.25, 0.817], ["Sb", "2e", 0.281, 0.25, 0.011], ["Se", "2e", 0.8963, 0.25, 0.6174], ["Se", "2e", 0.9446, 0.25, 0.09], ["Se", "4f", 0.4884, 0.0078, 0.2257]], "relaxed_in": "r²SCAN+rVV10", "starting_structure": "a calculated one from the Alexandria database"}, "ground_state": {"method": "r²SCAN+rVV10", "program": "our DFT code", "energy_above_hull_meV_per_atom": 97, "magnetic_order": "none"}, "notes_on_the_results": {"notes": ["There are imaginary modes at 1 of the 8 wavevectors that were calculated. The lowest calculated mode is 26i cm⁻¹ at q = (1/2, 0, 1/2). It has 66% of its kinetic energy on Se and 29% on Ba. Se moves furthest. So the crystal would distort at 0 K, unless zero-point motion prevents it. Heat can make such a structure stable, which harmonic phonons can't show.", "The sums over the modes don't count as values, since they need every mode to be real. With every imaginary mode, which is 0.3% of all, taken as a real one of the same size, the sums over the zone give a mean frequency of 141 cm⁻¹, a zero-point energy of 26.3 meV per atom, and at 298 K an entropy of 42.7 and a heat capacity of 23.6 J/(K·mol of atoms). The lowest gap in the spectrum runs from 143 to 173 cm⁻¹."]}, "run_times": {"this_property": ["Our DFT code, r²SCAN+rVV10 single point, 110 runs: from 10 s (14 atoms, 96 k-points) to 2.3 min (28 atoms, 48 k-points) on 16 vCPUs, summing to 1.8 h.", "Our DFT code, r²SCAN DFPT permittivity and Born charges with their ground state (14 atoms, 36 k-points, further k-points of its own for the field's response): 76 s on 16 vCPUs (Intel Xeon).", "phonopy, phonon spectrum and thermal properties from given force constants (14 atoms): 3 s on 4 vCPUs (AMD EPYC).", "phonopy, phonon density of states from given force constants (14 atoms): 2 s on 4 vCPUs (AMD EPYC).", "phonopy, phonon dispersion from given force constants (14 atoms): 1 s on 4 vCPUs (AMD EPYC).", "Together these used 30 vCPU-hours."]}}